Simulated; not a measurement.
{"formula": "AlN", "space_group": "P6_3mc", "property": "the elastic constants, and the bulk, shear and Young's moduli, in HSE06", "method": {"name": "small strains in HSE06, starting from the crystal as relaxed in HSE06", "program": "dft", "run_in": "HSE06", "as_run": ["The DFT code strained the relaxed crystal in HSE06. Its stresses are corrected for a coarse k-mesh by runs of r²SCAN."], "in_general": "The crystal is relaxed in HSE06, with D3 dispersion if its ground state is in HSE06+D3 or has layers, chains or molecules, and strained slightly along each independent direction, in its magnetic order. Each cell's atoms are relaxed on a coarse k-mesh, and r²SCAN's change of stress on a fine one corrects for that, except in magnetic, correlated or nearly gapless insulators. The moduli are Hill's means at 0 K. The DFT code relaxes the crystal and each strained cell's atoms, and gives the stresses. Our own scripts combine them and fit the constants."}, "notes": ["The DFT code strained the relaxed crystal in HSE06. Its stresses are corrected for a coarse k-mesh by runs of r²SCAN."], "structure": {"cell": {"a": 3.105, "c": 4.967}, "sites": [["Al", "2b", "1/3", "2/3", 0], ["N", "2b", "1/3", "2/3", 0.3821]], "relaxed_in": "HSE06", "starting_structure": "a measured one from the Crystallography Open Database"}, "values": {"bulk_modulus_in_HSE06_in_GPa": 212, "shear_modulus_in_HSE06_in_GPa": 131, "Young's_modulus_in_HSE06_in_GPa": 326}, "notes_on_the_results": {"notes": ["Elastic constants in GPa (atoms relaxed under strains of about 1%, x along a and y in the plane of a and b): C₁₁ = 408, C₁₂ = 141, C₁₃ = 110, C₃₃ = 379, C₄₄ = 123.", "A polycrystal, by Hill's mean: bulk modulus 212 GPa, shear modulus 131 GPa, Young's modulus 326 GPa, Poisson's ratio 0.24.", "Held at the hybrid's lattice and not its own, and with its atoms relaxed, r²SCAN gives a bulk modulus of 213 GPa and a shear modulus of 133 GPa."]}, "run_times": {"this_calculation": ["r²SCAN relaxation in a fixed cell for the elastic constants, 5 runs (4 atoms, 600 k-points): from 5 s (3 steps) to 14 s (4 steps) on 4 vCPUs (Intel Xeon), summing to 44 s.", "HSE06 relaxation in a fixed cell for the elastic constants, 4 runs (4 atoms, 100 k-points): from 2 s (1 step) to 17 s (3 steps) on 16 vCPUs (Intel Xeon), summing to 33 s.", "r²SCAN single point for the elastic constants, 8 runs (4 atoms): from 1 s (100 k-points) to 13 s (600 k-points) on 4 vCPUs (Intel Xeon), summing to 35 s.", "Together these used 14 vCPU-minutes."]}}